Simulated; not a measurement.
{"formula": "BeSe", "space_group": "F-43m", "property": "the gap in a hybrid made for molecules, with unscreened exchange at long range", "method": {"name": "a long-range corrected hybrid, starting from the crystal as relaxed in r²SCAN", "program": "dft", "settings": {"hybrid": "LC-wPBE"}, "run_in": "LC-ωPBE", "as_run": ["The DFT code calculated the crystal as relaxed in r²SCAN, with no atom moved, in LC-ωPBE, which has no exact exchange at short range and 100% at long range, on PBE."], "in_general": "CAM-B3LYP (Yanai et al., 2004) and LC-ωPBE (Vydrov and Scuseria, 2006) lack a crystal's screening. Spin–orbit coupling and zero-point motion are left out. Allowing for those, in our tests CAM-B3LYP's gaps were 1 to 3 eV too wide in semiconductors and main-group oxides, and LC-ωPBE's 4 to 5, reaching 5 and 7 with partly filled d shells. CAM-B3LYP was within about 1 eV in alkali halides and alkaline-earth fluorides. The DFT code gives the levels and the moments. Our own scripts find the band edges, taking levels between the k-mesh's points from a like hybrid of shorter range."}, "notes": ["The DFT code calculated the crystal as relaxed in r²SCAN, with no atom moved, in LC-ωPBE, which has no exact exchange at short range and 100% at long range, on PBE."], "values": {"band_gap_by_LC-ωPBE_in_eV": 8.06}, "structure": {"cell": {"a": 5.163}, "sites": [["Be", "4a", 0, 0, 0], ["Se", "4c", 0.25, 0.25, 0.25]], "relaxed_in": "r²SCAN", "starting_structure": "a calculated one from the Materials Project"}, "notes_on_the_results": {"notes": ["Band gap (LC-ωPBE): 8.06 eV, indirect, from Γ to X. The least direct gap is 10.22 eV, at Γ. r²SCAN's own gap is 3.13 eV, and its least direct gap is 5.03 eV."]}, "run_times": {"this_calculation": ["LC-ωPBE single point (2 atoms, 5×5×5 k-mesh): 2 s on 16 vCPUs (Intel Xeon).", "The DFT code, double-range-separated hybrid single point with band energies (2 atoms, 5×5×5 k-mesh, bands at 2 k-points): 4 s on 16 vCPUs (Intel Xeon).", "Together these used 96 vCPU-seconds."]}}